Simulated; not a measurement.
{"formula": "Y4IrAl3", "space_group": "Pmm2", "property": "relaxed structure and formation energy", "method": {"name": "r²SCAN", "program": "dft", "known_error": "On alloys and other crystals with few anions or none in our tests, it missed measured formation enthalpies by 0.05 eV per atom and volumes by 1.5% on average. Its competing phases and elements may have used any of our builds. Put on one zero, their energies agreed within 0.13 meV per atom in nine of ten, but about one magnetic run in fifty ended in another state."}, "notes": ["A learned potential took the relaxation's first steps, and DFT finished it. No distortion of lower symmetry was looked for, except any that an order of spins or orbitals brings, so the crystal may be unstable against one.", "The values with spin–orbit coupling rest on a further run, with no atom moved and the spins started along c. All the others leave it out.", "The hull is built from a list of measured and predicted phases of these elements, in the same method. Most of those were relaxed by a learned potential and then loosely by DFT, which in a few left the potential's cell as it was.", "In our tests the cohesive energies of 22 transition metals missed by 0.4 eV per atom on average, and a compound carries its elements' errors in proportion.", "The states at the Fermi level are averaged over about 0.1 eV.", "A label such as Y1 counts that element's sites, in the structure's order.", "The formation energy is relative to hcp Y (ferromagnetic in r²SCAN, unlike the real metal; the moments lower that metal by about 40 meV per Y atom), fcc Ir and fcc Al.", "Our list of phases has no other structure of this formula, so none was compared."], "caution": "Some of these results are doubtful; see the notes after them.", "values": {"formation_energy_eV_per_atom": -0.584, "energy_above_hull_meV_per_atom": 68, "cohesive_energy_eV_per_atom": 4.88, "band_gap_eV": 0.0, "states_at_fermi_level_per_eV_per_atom": 0.73, "unenhanced_sommerfeld_coefficient_mJ_per_K2_per_mol_of_atoms": 1.71, "density_g_per_cm3": 5.44, "volume_Å3_per_atom": 24.0, "magnetic_order": "ferromagnetic", "kind_of_order_is_decided_in_this_method": false, "net_moment_μB_per_formula_unit": 0.44, "formation_energy_with_spin_orbit_eV_per_atom": -0.582, "band_gap_with_spin_orbit_eV": 0.0, "states_at_fermi_level_with_spin_orbit_per_eV_per_atom": 0.74, "dimensions_of_bonding": 3, "is_polar": true, "nearest_neighbours_Å": {"Ir–Al": 2.61, "Al–Al": 2.67, "Y–Ir": 2.92, "Y–Al": 3.0}, "neighbours": {"Y1": "1 Ir at 3.03 Å, 6 Al (4 at 3.13 and 2 at 3.25 Å) and 4 Y at 3.66 Å", "Y2": "7 Al (4 at 3.10, 1 at 3.15 and 2 at 3.18 Å) and 4 Y at 3.80 Å", "Y3": "2 Ir at 2.92 Å, 5 Al (4 at 3.04 and 1 at 3.37 Å) and 6 Y (2 at 3.72 and 4 at 3.80 Å)", "Y4": "3 Al (2 at 3.00 and 1 at 3.23 Å), 4 Ir at 3.07 Å and 6 Y (4 at 3.66 and 2 at 3.72 Å)", "Ir": "2 Al at 2.61 Å (114° apart) and 7 Y (2 at 2.92, 1 at 3.03 and 4 at 3.07 Å)", "Al1": "2 Ir at 2.61 Å (114° apart) and 7 Y (2 at 3.00, 4 at 3.04 and 1 at 3.15 Å)", "Al2 and Al3": "2 Al at 2.67 Å (110° apart) and 7 Y at 3.10 to 3.37 Å"}, "shortest_distances_of_other_pairs_Å": {"Ir–Ir": 3.93}, "lowest_mixture_of_other_formulas": [{"formula": "Y8IrAl3", "space_group": "P6_3mc", "share_of_atoms": 0.5, "formation_energy_eV_per_atom": -0.471, "structure_is_from": "our own calculations"}, {"formula": "Y2IrAl3", "space_group": "P6_3/mmc", "share_of_atoms": 0.5, "formation_energy_eV_per_atom": -0.832, "structure_is_from": "OQMD"}], "energy_above_that_mixture_meV_per_atom": 68}, "structure": {"cell": {"a": 3.934, "b": 4.379, "c": 11.147}, "sites": [["Y", "1a", 0, 0, 0], ["Y", "1b", 0, 0.5, 0.319], ["Y", "1c", 0.5, 0, 0.5348], ["Y", "1d", 0.5, 0.5, 0.8049], ["Ir", "1a", 0, 0, 0.7279], ["Al", "1b", 0, 0.5, 0.6012], ["Al", "1c", 0.5, 0, 0.2323], ["Al", "1d", 0.5, 0.5, 0.0947]], "relaxed_in": "r²SCAN", "before_relaxation": {"source": "a calculated one from the Alexandria database", "space_group": "Pmm2", "cell": {"a": 3.909, "b": 4.399, "c": 11.175}, "sites": [["Y", "1a", 0, 0, 0], ["Y", "1b", 0, 0.5, 0.3196], ["Y", "1c", 0.5, 0, 0.5341], ["Y", "1d", 0.5, 0.5, 0.8057], ["Ir", "1a", 0, 0, 0.7284], ["Al", "1b", 0, 0.5, 0.5996], ["Al", "1c", 0.5, 0, 0.2334], ["Al", "1d", 0.5, 0.5, 0.0944]]}}, "notes_on_the_results": {"notes": ["The magnetic order is undecided, since a rougher run with opposed spins, which are slight within the atomic spheres, ended near or below parallel spins and wasn't followed up. DFT often gives a metal weak moments that the real one lacks, so this one's may not be real."]}, "run_times": {"relaxation_and_ground_state": ["The learned potential PET-MAD, first guess at the structure, which DFT may not use (8 atoms): 10 s on 4 vCPUs (AMD EPYC).", "r²SCAN single point, 8 runs (8 atoms): from 11 s (168 k-points, light settings) to 35 s (168 k-points, spin-polarised, light settings) on 4 vCPUs (AMD EPYC), summing to 3.6 min.", "r²SCAN single point, 3 runs (spin-polarised): from 24 s (8 atoms, 432 k-points) to 29 s (16 atoms, 96 k-points, light settings) on 16 vCPUs (AMD EPYC), summing to 81 s.", "r²SCAN relaxation (8 atoms, 210 k-points, spin-polarised, 7 steps): 25 s on 16 vCPUs (AMD EPYC).", "r²SCAN single point with band energies (8 atoms, 432 k-points, bands at 216 k-points, spin-polarised): 36 s on 16 vCPUs (AMD EPYC).", "r²SCAN single point with density of states (8 atoms, 120 k-points, 960-point k-mesh for the density of states, spin-polarised): 17 s on 16 vCPUs (AMD EPYC).", "r²SCAN+SOC single point with density of states (8 atoms, 120 k-points, 960-point k-mesh for the density of states): 50 s on 16 vCPUs (AMD EPYC).", "Together these used 71 vCPU-minutes."]}}